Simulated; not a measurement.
{"what": "The least recoil energy that knocks Cl off a surface, as in sputtering and in the ion step of plasma atomic layer etching", "surface": "bare amorphous InGaZnO₄, then modified (added HCl: 1 in the cell, or 0.9 per nm²)", "kick": "It's given to the Cl atom, along the outward normal.", "series": "Other records change the material, its ending, the modifier, its coverage, the kicked atoms or the angle.", "method": "Born–Oppenheimer molecular dynamics in plane-wave PAW DFT, with r²SCAN in VASP, a cutoff of 400 eV and no dipole correction. It has Γ alone, Gaussian smearing of 0.08 eV, whose free energy it follows, and the PAW files Cl, Ga_d, H, In_d, O and Zn.", "search": "The kicked atoms are given one common velocity, and the rest start still, at 0 K. Velocity Verlet moves them on VASP's forces, with no thermostat and a time step that keeps each move under about 0.1 Å. As bonds stretch, the electrons are solved again from spin-polarised starts, and a lower state is taken. A trial near the threshold then goes back to about where that state became the lower. The energy that it still gains is added to the outward motion of the kicked atoms and their ligands. A trial ends once the leading atom has turned back, or has come clear, with whatever it carries, by 2.5 Å more than the covalent radii's sum and at least 4 Å, or by 0.8 Å less once it's over the whole slab and pulled by under 0.2 eV/Å. One that does neither in 1.6 ps or 700 steps, or that nears the slab's next image, counts as not leaving. One that is clear counts as leaving if it has energy to spare. That is its kinetic energy along the normal, less the binding that remains and the numerical drift of the total energy, of which a hot molecule, or one with atoms that weren't kicked, is charged only its rise's share. The binding comes from the slab and the fragment calculated apart, each neutral and as it stands. Kicks are tried until one that takes it off and one that doesn't lie within 6%. That assumes that a stronger kick never does less, which can fail where the atom runs into others or can take them with it. Where that seemed likely, a weaker kick was tried too.", "limits": "This is one site and one direction, and counts only the first flight. What leaves is taken to be neutral, and the electrons stay in their lowest state that was found. Their total spin is free to change, which a real flight may be too quick for, and would then cost more. There are no vibrations, which would spread the threshold, and no spin–orbit coupling, which would lower it for a heavy open-shell atom. It isn't the ion energy at which sputtering begins, since an ion passes on only part of its energy, and that has to be turned outwards.", "check_against_measurements": "Three thresholds in r²SCAN were checked against electron-beam damage. A threshold's largest part is the energy to free an atom, which was checked by 24 elements' cohesive energies, without zero-point or spin–orbit terms. In r²SCAN those are a mean of 0.36 eV (6%) off, and the differences between elements 0.51 eV (25%), of which 94% have the right sign. The three thresholds meet the marks that were set beforehand, and those differences miss theirs, of 20%. Neither check has a surface of this sort, so it's unchecked.", "slab": "Ga₁₂In₁₂Zn₁₂ClH₇O₅₁, over 116 Å². The slab was cut from a glass that the learned potential PET-MAD-S 1.6 quenched from the melt, and that r²SCAN+rVV10 relaxed to zero stress. Its lower part is held, and carries three split water molecules. That potential placed the water, and annealed the slab, and r²SCAN+rVV10 then chose among several forms. Of the surface before its modification: This is one patch of 1.2 nm² of one glass, whose sites differ from each other and from other patches'. The modified layer is the lowest, in r²SCAN+rVV10 in our DFT code, of those that learned potentials proposed after 4,656 trial structures. A plasma leaves a layer that is less ordered, and often thicker. Its lattice is r²SCAN+rVV10's, from our DFT code. Its free atoms were relaxed in r²SCAN in VASP, to a largest force of 0.03 eV/Å.", "doubts": ["Some of these results are doubtful; see the notes after them."], "the_kicked_atoms": {"about": "In r²SCAN, before the kick. Bonds are judged by distance, up to 1.25 times the covalent radii's sum, but none is counted between a compound's cations, and only one for an H on a non-metal. Bader's charges scatter by about 0.1 e between like atoms.", "kicked_mass_Da": 35.5, "depth_of_the_Cl_under_the_highest_atom_Å": 0.0, "bonds_to_the_rest_Å": {"Cl–Zn": [2.33, 2.39]}, "Bader_charges_e": {"the_kicked_Cl": -0.62, "mean_of_the_atoms_that_hold_it": {"Zn": 1.27}}, "the_slab's_gap_on_these_k_points_eV": 1.8}, "trials_in_r²SCAN": [{"kick_eV": 4.611, "outcome": "Cl comes clear, but would fall back", "after_fs": 97, "steps_calculated": 65, "highest_rise_Å": 3.02, "kinetic_energy_along_the_normal_eV": 0.71, "binding_that_remains_eV": 0.79, "spare_eV": -0.13, "gained_by_changes_of_spin_state_eV": 0.02, "drift_of_the_total_energy_%_of_the_kick": 1.0}, {"kick_eV": 4.865, "outcome": "Cl leaves", "after_fs": 90, "steps_calculated": 60, "highest_rise_Å": 3.03, "kinetic_energy_along_the_normal_eV": 0.96, "binding_that_remains_eV": 0.79, "spare_eV": 0.12, "gained_by_changes_of_spin_state_eV": 0.02, "drift_of_the_total_energy_%_of_the_kick": 0.8}, {"kick_eV": 6.841, "outcome": "Cl leaves", "after_fs": 63, "steps_calculated": 42, "highest_rise_Å": 3.04, "kinetic_energy_along_the_normal_eV": 2.98, "binding_that_remains_eV": 0.79, "spare_eV": 2.13, "gained_by_changes_of_spin_state_eV": 0.01, "drift_of_the_total_energy_%_of_the_kick": 0.8}], "the_slowest_flight_that_left": {"about": "In r²SCAN, after the kick of 4.865 eV. The rise, the kinetic energy and the pull are along the normal, for the centre of mass of the kicked atoms with any ligands that hung on them, less any that have broken away. Their moment is that within the PAW spheres, which hold only part of it.", "columns": ["fs", "rise_Å", "kinetic_energy_eV", "the_cell's_potential_energy_eV", "pull_back_eV_per_Å", "moment_μB"], "rows": [[10.3, 0.52, 4.22, 0.65, 1.99, 0.0], [22.3, 1.05, 3.11, 1.72, 1.99, 0.0], [34.3, 1.51, 2.28, 2.54, 1.59, 0.0], [50.8, 2.04, 1.58, 3.22, 1.07, 0.0], [68.8, 2.52, 1.16, 3.58, 0.66, 0.0], [89.8, 3.03, 0.96, 3.66, 0.26, 0.34]], "hardest_pull_eV_per_Å": 2.11, "at_a_rise_of_Å": 0.73, "as_Cl_comes_clear": {"angle_from_the_normal_deg": 6, "kinetic_energy_of_its_sideways_motion_eV": 0.01, "kinetic_energy_of_the_slab_eV": 0.28, "largest_move_of_an_atom_of_the_slab_Å": 0.32}}, "tests_of_the_method": {"The frozen removal energy in r²SCAN on a shifted 2×2 mesh": {"eV": 4.92, "difference_eV": 0.25, "difference_%": 5.3}, "The frozen removal energy in r²SCAN with harder or semicore PAW files at 600 eV": {"eV": 4.73, "difference_eV": 0.06, "difference_%": 1.3}}, "structure": {"about": "In Å, with atoms counted from 0.", "cell": [[10.829, 0.0, 0.0], [0.318, 10.751, 0.0], [0.0, 0.0, 25.7]], "symbols": ["O", "O", "Zn", "Zn", "O", "In", "In", "O", "O", "O", "Zn", "O", "O", "In", "Ga", "Ga", "O", "O", "O", "O", "O", "Zn", "O", "In", "In", "O", "O", "O", "O", "In", "O", "In", "Zn", "O", "Ga", "Zn", "In", "O", "Zn", "O", "O", "H", "H", "O", "H", "H", "O", "H", "H", "In", "O", "O", "O", "O", "Ga", "O", "O", "Zn", "O", "O", "Ga", "O", "O", "O", "O", "Ga", "Ga", "In", "Zn", "O", "Zn", "In", "In", "Ga", "O", "O", "O", "O", "Ga", "O", "O", "Zn", "O", "Zn", "O", "O", "O", "O", "O", "Ga", "O", "Ga", "Ga", "Cl", "H"], "positions": [[8.868, 9.608, 3.05], [4.489, 2.702, 5.114], [3.717, 7.121, 3.902], [6.086, 3.032, 4.03], [6.423, 4.947, 3.963], [3.377, 4.463, 5.578], [2.622, 1.39, 5.402], [1.716, 3.176, 5.243], [3.888, 10.652, 4.162], [0.259, 7.92, 5.051], [0.766, 6.134, 4.088], [2.601, 5.678, 4.016], [10.501, 5.272, 5.447], [7.698, 0.346, 4.124], [4.83, 9.322, 5.173], [9.493, 8.29, 4.071], [5.386, 7.717, 4.442], [3.435, 8.628, 6.243], [8.09, 4.944, 6.619], [6.345, 10.305, 5.376], [8.415, 7.617, 5.45], [1.709, 9.127, 5.236], [9.246, 10.39, 5.787], [6.727, 6.307, 5.645], [10.23, 7.105, 6.838], [7.258, 2.042, 5.269], [2.184, 5.177, 7.183], [3.678, 0.929, 7.12], [9.913, 2.411, 6.734], [0.573, 3.853, 6.89], [4.987, 5.459, 6.582], [7.68, 9.351, 6.783], [4.381, 7.154, 7.381], [0.994, 0.127, 5.881], [10.218, 0.599, 6.681], [8.079, 2.971, 6.749], [5.629, 1.426, 6.6], [6.286, 7.765, 7.385], [2.419, 8.978, 7.968], [6.467, 2.804, 7.964], [10.09, 6.826, 2.95], [9.985, 6.903, 2.0], [9.552, 5.044, 5.396], [6.706, 1.677, 2.732], [6.159, 1.301, 2.038], [6.772, 5.285, 3.134], [2.513, 8.651, 3.381], [1.832, 8.44, 2.737], [3.297, 10.146, 3.561], [2.384, 5.424, 9.214], [0.6, 8.429, 7.955], [3.251, 7.331, 8.948], [10.431, 5.507, 8.208], [7.148, 5.664, 9.172], [10.2, 9.229, 9.096], [8.81, 8.28, 8.207], [6.54, 0.059, 8.027], [5.702, 4.565, 8.269], [2.87, 10.266, 9.283], [1.485, 2.482, 8.473], [2.925, 1.269, 8.8], [9.949, 0.28, 8.517], [4.269, 4.595, 9.602], [4.326, 1.713, 9.96], [9.016, 3.393, 9.358], [8.689, 4.978, 8.44], [7.126, 7.53, 9.152], [6.382, 1.138, 9.724], [3.883, 8.397, 10.502], [2.491, 8.699, 11.774], [9.124, 0.126, 11.853], [2.007, 3.006, 12.057], [10.6, 1.964, 9.645], [4.719, 3.344, 10.872], [7.35, 7.881, 13.05], [8.365, 7.816, 10.612], [1.304, 1.425, 11.033], [10.454, 6.834, 12.608], [8.258, 3.389, 11.082], [7.569, 10.666, 11.263], [1.265, 4.718, 10.846], [0.682, 8.406, 12.335], [9.437, 2.036, 11.566], [1.817, 10.291, 10.93], [3.873, 3.478, 12.459], [6.525, 2.886, 10.988], [5.79, 8.414, 10.289], [8.844, 4.984, 11.836], [10.683, 9.616, 10.824], [8.592, 6.86, 12.208], [0.288, 3.642, 13.14], [7.07, 8.924, 11.561], [10.726, 5.13, 12.016], [10.148, -0.733, 13.755], [-0.387, 2.955, 12.901]], "held_atoms": [0, 1, 2, 3, 4, 5, 6, 7, 8, 9, 10, 11, 12, 13, 14, 15, 16, 17, 18, 19, 20, 21, 22, 23, 24, 25, 26, 27, 28, 29, 30, 31, 32, 33, 34, 35, 36, 37, 38, 39, 40, 41, 42, 43, 44, 45, 46, 47, 48], "kicked_atoms": [93], "direction_of_the_kick": [0, 0, 1], "moves_of_over_0.2_Å_by_the_end_of_the_trial_at_4.865_eV": {"O 88": [-0.06, 0.03, 0.28], "Cl 93": [0.07, -0.12, 3.03], "H 94": [0.03, 0.13, 0.3]}}, "notes_on_the_results": {"doubts": ["At 4.611 eV much binding remained where the trajectory stopped, 0.79 eV (17% of the kick). That usually means that the fragment still shares charge with the slab, which r²SCAN exaggerates. Any further loss to the slab is neglected.", "At 4.865 eV much binding remained where the trajectory stopped, 0.79 eV (16% of the kick). That usually means that the fragment still shares charge with the slab, which r²SCAN exaggerates. Any further loss to the slab is neglected."]}, "run_times": ["r²SCAN relaxation in VASP (95 atoms): 3,119 s on 16 vCPUs (AMD EPYC).", "single point in VASP (r²SCAN), 9 runs (94 to 95 atoms): 319 to 1,674 s each on 16 vCPUs (AMD EPYC, Intel Xeon).", "single points of a free atom or molecule in VASP, in several spin states (r²SCAN), 2 runs (1 atoms): 31 to 45 s each on 16 vCPUs (AMD EPYC).", "a leg of a r²SCAN trajectory in VASP, 9 runs (95 atoms): 3,194 to 5,760 s each on 16 vCPUs (AMD EPYC, Intel Xeon).", "single points in VASP (r²SCAN, r²SCAN+rVV10, PBEsol, RPBE), 2 runs (94 to 95 atoms): 251 to 878 s each on 16 vCPUs (AMD EPYC, Intel Xeon).", "single points of a free atom or molecule in VASP, in several spin states (r²SCAN, r²SCAN+rVV10, PBEsol, RPBE) (1 atoms): 41 s on 16 vCPUs (AMD EPYC).", "r²SCAN single point in VASP, with Bader's charges by critic2 (95 atoms): 315 s on 16 vCPUs (Intel Xeon).", "single points in VASP (r²SCAN, HSE06), 2 runs (94 to 95 atoms): 1,061 to 1,821 s each on 16 vCPUs (AMD EPYC).", "single points of a free atom or molecule in VASP, in several spin states (r²SCAN, HSE06) (1 atoms): 42 s on 16 vCPUs (Intel Xeon)."]}